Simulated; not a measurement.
{"formula": "Ba2SrB2S6", "space_group": "C2/m", "property": "band gap", "method": {"name": "HSE06, without phonons or spin–orbit coupling, but for the values that name the coupling", "program": "dft", "known_error": "In our tests on 150 semiconductors to which it gave 1 to 4 eV, HSE06 missed the measured gap by 0.3 eV on average, and was up to about 1 eV too narrow in ionic ones."}, "notes": ["HSE06's band edges were sought on its k-mesh, at points where the ground state's bands lie at or near their edges, and where its own levels pointed to a narrower gap. So a place that symmetry doesn't fix is usually taken from those bands, and is only rough.", "Coordinates of k are in the reciprocal axes of the conventional cell."], "values": {"band_gap_eV": 3.09, "gap_type": "indirect, but nearly direct", "valence_top_at": "near k = (0.13, 0, −0.22)", "conduction_bottom_at": "Γ", "least_direct_gap_eV": 3.12, "least_direct_gap_at": "Γ", "band_gap_with_spin_orbit_eV": 3.09}, "structure": {"cell": {"a": 11.586, "b": 6.607, "c": 8.143, "beta": 118.77}, "sites": [["Ba", "4i", 0.2062, 0, 0.703], ["Sr", "2a", 0, 0, 0], ["B", "4i", 0.4599, 0, 0.2601], ["S", "4i", 0.2818, 0, 0.1521], ["S", "8j", 0.0513, 0.2636, 0.3135]], "relaxed_in": "r²SCAN+rVV10", "starting_structure": "a calculated one from the Alexandria database"}, "ground_state": {"method": "r²SCAN+rVV10", "program": "dft", "energy_above_hull_meV_per_atom": 43, "band_gap_eV": 2.43, "magnetic_order": "none"}, "notes_on_the_results": {"notes": ["At their nearest, the two edges' k-points lie 0.17 Å⁻¹ apart.", "Spin–orbit coupling doesn't change the gap in r²SCAN on this structure, and so is taken not to change HSE06's."]}, "run_times": {"this_property": ["HSE06 single point with band energies (11 atoms, 36 k-points, bands at 4 k-points): 14 s on 16 vCPUs (AMD EPYC).", "r²SCAN single point, 2 runs (11 atoms): 7 s (36 k-points) and 18 s (144 k-points) on 4 vCPUs (AMD EPYC).", "r²SCAN single point with band energies (11 atoms, 36 k-points, bands at 86 k-points): 7 s on 16 vCPUs (AMD EPYC).", "r²SCAN single point with band energies, 2 runs (11 atoms, 36 k-points): 13 s (bands at 24 k-points) and 14 s (bands at 30 k-points) on 4 vCPUs (AMD EPYC).", "r²SCAN+SOC single point with band energies (11 atoms, 36 k-points, with a search for the band edges over many further k-points): 15 s on 16 vCPUs (AMD EPYC).", "Together these used 13 vCPU-minutes.", "Of these, the runs added for a study of the band edges with spin–orbit coupling (methods run: r²SCAN, r²SCAN+SOC) used 9.3 vCPU-minutes.", "A calculation may also rest on runs that weren't added for it."]}}